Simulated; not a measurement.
{"step": "SiH3Cl* → SiH3* + Cl*", "face": "Ti₅Si₃(0001)", "about": "Part of a network of reactions for the thermal atomic layer deposition of Ti5Si3 on itself. The slab was cut from the crystal at rev-vdW-DF2's lattice (a = 7.444, c = 5.105 Å), and is 7.7 Å thick, with its lowest 53% of atoms held and Si and Ti outermost. In rev-vdW-DF2 it had the lowest surface energy of 13 endings of 3 low-index faces that aren't polar, each in its smallest cell, at chemical potentials midway between those of the film's equilibria with its two neighbouring solids. It's a magnet in rev-vdW-DF2, with up to 0.3 μB on an atom, and the learned potentials that proposed its structures take no spin. In rev-vdW-DF2's tests of this slab with Cl, CO and an adatom, a finer k-mesh than the energies' moved an energy of adsorption by up to 0.005 eV (0.2%), and more held layers by 0.08 eV (3.8%), where the percentages are of those energies' mean size. The moments lie in the slab's held underside, and the calculated crystal has none. They vary by a few μB a cell with the method and the k-mesh, at little cost in energy. r²SCAN+rVV10 would make the clean slab a stronger magnet, and 10 meV an atom lower than without spin, but that state isn't used.", "method": "Plane-wave PAW DFT in our DFT code. rev-vdW-DF2 made the structures and vibrations, from starts that learned potentials proposed, and r²SCAN+rVV10, optB88-vdW and RPBE are single points on those structures. optB88-vdW is close kin to rev-vdW-DF2, so their agreement shows little, and RPBE has no dispersion, so it binds large fragments too weakly. A star marks what is adsorbed. Each fragment is alone in its cell on a clean face, where a film that grows is crowded and rough. Energies are electronic, with no zero-point energy unless they say so. The slab is Ti54Si36, with its lowest 48 atoms held, in a cell of 1.44 nm² by 25 Å, with a dipole correction. Its k-mesh is 2×2 shifted for structures and 3×3 shifted for energies, which are extrapolated from a Gaussian smearing of 0.2 eV. Each energy had a search for lower electronic states. rev-vdW-DF2's also tested for a magnet, and the other methods have spin only where it found one. Wavenumbers are with the slab held still, so by the reduced mass the stretch of a bond to one of its atoms is too low, by up to about half where that atom is much the lighter. Reactants and products are each at their lowest found, and apart, from runs that aren't among those timed here. For a metal complex that any cycle doses, a whole silane, H2, O2, O3 and N2O, that is only among the forms in which it lands from the gas. Free molecules and solids were relaxed in rev-vdW-DF2 too, in cells and meshes of their own, and each method has one cutoff for them and the slab. Atoms count as bonded within 1.22 times the sum of their covalent radii plus 0.1 Å, and hollows of different stacking aren't told apart.", "search": "The learned potential PET-MAD began 18 scans and 40 guesses with the bonds half made, and refined the lowest, which it also tried at 24 other places. Another learned potential climbed from 32 copies of the lowest tops. DFT tried 3 of the lowest paths, and a lower one may exist. Moves between sites and conformers are taken to be faster than the step. One calculator jumped between all these structures, which is the likely cause of any warning on its trajectory's energy.", "known_errors": ["Against 15 barriers of small molecules on Ru, Rh, Ir and NiAl, derived from measurements (three are those of functionals that match molecular beams, one of them RPBE), the mean absolute error was 0.41 eV (46% of the mean size) in rev-vdW-DF2, 0.50 (55%) in r²SCAN+rVV10, 0.35 (39%) in optB88-vdW and 0.16 (18%) in RPBE. On average rev-vdW-DF2 put the 7 from the gas 0.56 eV (77%) too low, the 5 splittings on the surface 0.29 eV (31%) too low and the 3 recombinations 0.28 eV (22%) too high. In rev-vdW-DF2, 29 differences between them of over 0.2 eV (0.87 on average) were 58% off, and 86% had the right sign. So rev-vdW-DF2 missed our pass mark (0.2 eV and 25%, with differences under 50% off and 85% right in sign). RPBE met it. Trends between faces are barely tested. No measured case had a halogen, a precursor or a large ligand, or was on Mo or a silicide.", "A random 162 steps were searched again on PET-MAD alone, about three times as hard and from another seed. In rev-vdW-DF2 its top was over 0.1 eV lower (about 14% of a typical barrier) in 24, and that much higher in 11. Only 10 of the lower ones were converged saddles that lead to the products, and those were at most 0.5 eV lower.", "As a test of the program alone, VASP made r²SCAN+rVV10 single points on the same structures for 1099 steps of smaller fragments without spin. Its barriers differed from our DFT code's by a mean 0.004 eV (0.6% of their mean size), and by at most 0.03."], "outcome": "On the lowest proposed path DFT found no saddle, and its products relaxed straight back to the reactants. The path may rise further, so the barrier is a lower bound for it. The top is no stationary point: DFT relaxed it with its reacting coordinates held where PET-MAD's path was highest, and with springs on any other bond within the adsorbate that was about to part.", "top_above_the_reactants_eV": {"rev-vdW-DF2": 0.03, "r²SCAN+rVV10": 0.06, "optB88-vdW": 0.02, "RPBE": 0.03, "range": "0.04 eV, of values near zero (0.04 eV without RPBE)"}, "top_above_the_free_molecule_eV": {"rev-vdW-DF2": -2.62, "r²SCAN+rVV10": -2.73, "optB88-vdW": -2.52, "RPBE": -1.68, "range": "1.05 eV, 44% of their mean size (0.21 eV without RPBE)", "signs": "agree"}, "reaction_energy_eV": {"rev-vdW-DF2": -1.53, "r²SCAN+rVV10": -1.57, "optB88-vdW": -1.52, "RPBE": -1.34, "range": "0.23 eV, 15% of their mean size (0.05 eV without RPBE)", "signs": "agree"}, "rates": {"about": "By transition-state theory, at kT/h over the highest in free energy of the top and the two sides, with no tunnelling, diffusion or count of equivalent paths. Where two fragments meet, a constant is per site, and is to be multiplied by both coverages. The adsorbate's atoms vibrate harmonically on a rigid slab, with imaginary modes and those under 50 cm⁻¹ raised to that, which understates the entropy of what is loosely bound.", "°C": [200, 300, 400], "forward": {"rev-vdW-DF2_zero_point_change_to_the_top_eV": -0.02, "rev-vdW-DF2_prefactor_over_the_top_at_300_°C_per_s": "5.8e+12", "log10_rate_constant_per_s": {"rev-vdW-DF2": [12.6, 12.6, 12.7], "r²SCAN+rVV10": [12.2, 12.3, 12.4], "optB88-vdW": [12.7, 12.8, 12.8], "RPBE": [12.6, 12.7, 12.7], "range": [0.5, 0.5, 0.4], "range_without_RPBE": [0.5, 0.5, 0.4]}}, "backward": {"rev-vdW-DF2_zero_point_change_to_the_top_eV": -0.01, "rev-vdW-DF2_prefactor_over_the_top_at_300_°C_per_s": "1.5e+13", "log10_rate_constant_per_s": {"rev-vdW-DF2": [-3.3, -0.4, 1.6], "r²SCAN+rVV10": [-4.1, -1.1, 1.0], "optB88-vdW": [-3.0, -0.2, 1.8], "RPBE": [-1.3, 1.3, 3.0], "range": [2.8, 2.4, 2.0], "range_without_RPBE": [1.1, 0.9, 0.8]}}, "from_the_gas": {"about": "Of an ideal gas that is trapped at every collision, and then either leaves or takes this step, on 15 sites a nm².", "collisions_per_site_and_s_at_10_Pa": [9900.0, 9000.0, 8300.0], "log10_chance_per_collision": {"rev-vdW-DF2": [0.0, 0.0, 0.0], "r²SCAN+rVV10": [0.0, 0.0, 0.0], "optB88-vdW": [0.0, 0.0, 0.0], "RPBE": [0.0, 0.0, 0.0], "range": [0.0, 0.0, 0.0], "range_without_RPBE": [0.0, 0.0, 0.0]}}}, "in_rev-vdW-DF2": {"apart": {"SiH3Cl*": "Si to 3 Ti; H to 1 Ti (×2); Cl to 1 Ti", "Cl*": "Cl to 3 Ti", "SiH3*": "Si to 3 Ti; H to 1 Ti (×2)"}, "along_the_path": {"before": {"eV_against_the_top_on_the_structures_mesh": -0.05, "parting_Si1–Cl5_Å": 2.96, "bonded": "Si to 3 Ti; H to 1 Ti (×2); Cl to 1 Ti"}, "top": {"eV_against_the_top_on_the_structures_mesh": 0.0, "parting_Si1–Cl5_Å": 2.97, "bonded": "Si to 1 Si and 3 Ti; H to 1 Ti (×2); Cl to 1 Ti"}}, "at_the_top": {"bonds_to_the_slab_Å": {"Si1–Ti(s)": [2.49, 2.49, 3.04], "Si1–Si(s)": [2.73], "H3–Ti(s)": [1.83], "H4–Ti(s)": [1.83], "Cl5–Ti(s)": [2.27]}, "own_bonds_Å": {"Si1–H2": 1.49, "Si1–H3": 1.66, "Si1–H4": 1.66}, "bader_charge_e": -1.21, "bader_charges_e": {"Si1": 1.21, "H2": -0.62, "H3": -0.6, "H4": -0.6, "Cl5": -0.59}, "work_function_eV": {"clean": 4.54, "with_it": 4.83}, "d_band_centre_of_the_bonded_atoms_when_clean_eV": 0.95, "moment_of_the_cell_μB": {"clean": 2.07, "with_it": 0.13}, "largest_move_of_a_slab_atom_Å": 0.4, "wavenumbers_cm-1": "57 65 74 227 282 340 436 447 566 715 1285 1366 1444 1461 2154", "structure_Å": "Si1 0.00 0.00 1.72; H2 0.25 -0.15 3.18; H3 0.98 1.34 1.63; H4 -0.67 -1.52 1.63; Cl5 -2.49 1.44 2.45; Ti(s) -0.71 -1.42 -0.20; Ti(s) -2.28 1.32 0.19; Ti(s) 0.87 1.33 -0.20; Si(s) 1.82 -1.05 -0.02"}}, "doubts": ["Some of these results are doubtful; see the notes after them."], "notes_on_the_results": {"doubts": ["SiH3Cl* has no spin in r²SCAN+rVV10, which would make the slab a stronger magnet. Its energy includes rev-vdW-DF2's change with spin less the clean slab's, of -0.01 eV.", "SiH3Cl* had the program's warning on its electronic state: unconfirmed state.", "Cl* has no spin in r²SCAN+rVV10, which would make the slab a stronger magnet. Its energy includes rev-vdW-DF2's change with spin less the clean slab's, of -0.03 eV.", "Cl* had the program's warning on its electronic state: unconfirmed state.", "SiH3* has no spin in r²SCAN+rVV10, which would make the slab a stronger magnet. Its energy includes rev-vdW-DF2's change with spin less the clean slab's, of -0.02 eV.", "SiH3* had the program's warning on its electronic state: unconfirmed state.", "The top has no spin in r²SCAN+rVV10, which would make the slab a stronger magnet. Its energy includes rev-vdW-DF2's change with spin less the clean slab's, of -0.01 eV.", "The top had the program's warning on its electronic state: unconfirmed state.", "On PET-MAD the molecule broke as it landed in 16 of 40 tries, so it probably also has a faster way to split than this one."]}, "run_times": ["a search for a fragment's poses with the learned potential PET-MAD (95 atoms): 530 s on 16 vCPUs (AMD EPYC).", "a search for a step's saddles with the learned potential PET-MAD (95 atoms): 639 s on 16 vCPUs (AMD EPYC).", "rev-vdW-DF2 search for a saddle and its ends in our DFT code, with the learned potential PET-MAD choosing the steps, 2 runs (95 atoms): 3,221 to 3,227 s each on 16 vCPUs (AMD EPYC, Intel Xeon).", "rev-vdW-DF2 relaxation of a slab in our DFT code (90 atoms): 360 s on 16 vCPUs (AMD EPYC).", "rev-vdW-DF2 single point on a slab in our DFT code, with a search for lower electronic states, 5 runs (90 to 95 atoms): 38 to 9,352 s each on 16 vCPUs (AMD EPYC, Intel Xeon).", "r²SCAN+rVV10 single point on a slab in our DFT code, with a search for lower electronic states, 2 runs (90 to 95 atoms): 202 to 334 s each on 16 vCPUs (AMD EPYC, Intel Xeon).", "optB88-vdW single point on a slab in our DFT code, with a search for lower electronic states, 2 runs (90 to 95 atoms): 889 to 1,463 s each on 16 vCPUs (AMD EPYC).", "RPBE single point on a slab in our DFT code, with a search for lower electronic states, 2 runs (90 to 95 atoms): 1,006 to 1,175 s each on 16 vCPUs (AMD EPYC).", "searches for saddles and their ends with a learned potential, and not DFT (95 atoms): 33 s on one shared H100.", "rev-vdW-DF2 force constants of an adsorbate by finite differences in our DFT code (95 atoms): 1,901 s on 16 vCPUs (Intel Xeon)."]}